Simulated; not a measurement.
{"formula": "LaRhAsN", "space_group": "P4/nmm", "property": "magnetic moments under pressure", "method": {"name": "r²SCAN, from cells of slightly less and more volume with the shape and atoms relaxed, at 0 K", "program": "dft", "known_error": "In our tests of r²SCAN on three strongly magnetic metals, the net moment's fall with pressure was within 12% of the measured one in two of them, but three times too small in YFe₂, and in 29 crystals whose d ln m/d ln V was 1 or more, another meta-GGA found no magnetic order in half, and typically differed by a factor of two in the rest."}, "caution": "The crystal's structure or ground state is in some doubt; see the notes after the results.", "values": {"log_moment_slope_with_log_volume": null, "hydrostatic_bulk_modulus_GPa": 142}, "structure": {"origin_choice": 2, "cell": {"a": 3.984, "c": 8.604}, "sites": [["La", "2c", 0.25, 0.25, 0.3441], ["Rh", "2a", 0.75, 0.25, 0], ["As", "2c", 0.25, 0.25, 0.8389], ["N", "2c", 0.25, 0.25, 0.6211]], "relaxed_in": "r²SCAN", "starting_structure": "a calculated one from the Alexandria database"}, "ground_state": {"method": "r²SCAN", "program": "dft", "energy_above_hull_meV_per_atom": 0, "magnetic_order": "ferromagnetic", "kind_of_order_is_decided_in_this_method": false}, "notes_on_the_results": {"notes": ["With 2% less and more volume (steps of 0.02 in ln V), and the shape and atoms relaxed, in the same magnetic order, the pressure changes by +2.98 and −2.70 GPa, which is a bulk modulus of 142 GPa. Each 1% of volume changes a by 0.41% and c by 0.18%.", "The moments are too weak for a slope, at 0.026 μB per atom. From the squeezed cell to the stretched one, the integral of the spin density's size is 0.018, 0.026 and 0.034 μB per atom.", "The remaining notes are on the crystal's structure and ground state.", "The magnetic order is undecided, since the lowest states are too close to rank with confidence. DFT often gives a metal weak moments that the real one lacks, so this one's may not be real."]}, "run_times": {"this_property": ["r²SCAN relaxation in a fixed cell, 5 runs (8 atoms, 648 k-points, spin-polarised): from 15 s (2 steps) to 34 s (4 steps) on 16 vCPUs (AMD EPYC), summing to 1.9 min."]}}